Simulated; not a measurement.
{"formula": "K2ZrSi3O9·H2O", "space_group": "P2_12_12_1", "property": "effective masses", "method": {"name": "r²SCAN without spin–orbit coupling or phonons, as the bare bands' conductivity masses, averaged over each edge's carriers at 300 K", "program": "The DFT code and BoltzTraP2 26.3.1", "known_error": "We have no test on bands as narrow as its holes', whose masses depend strongly on the functional, and whose real carriers often hop as small polarons, while in our tests the electrons' masses of 12 semiconductors were 8% off HSE06's."}, "notes": ["A carrier's mass is the harmonic mean over directions.", "The distance to the next band is the least at one k-point, among the states within 0.1 eV of the edge.", "Coordinates of k are in the reciprocal axes of the conventional cell.", "The remaining notes are on the crystal's structure and ground state.", "The gap in r²SCAN is typically 20 to 30% too narrow, by our tests."], "values": {"electron_mass_mₑ": 0.64, "electron_masses_by_direction_mₑ": {"along a": 0.59, "along c": 0.65, "along b": 0.67}, "electron_density_of_states_mass_mₑ": 0.61, "effective_density_of_conduction_states_at_300_K_per_cm3": 1.2e+19, "conduction_bottom_at": "Γ", "distance_to_the_next_conduction_band_eV": 0.16, "hole_mass_mₑ": 10, "hole_masses_by_direction_mₑ": {"along a": 4.4, "along b": 20, "along c": 43}, "hole_density_of_states_mass_mₑ": 9.9, "effective_density_of_valence_states_at_300_K_per_cm3": 7.8e+20, "valence_top_at": "near k = (0.47, 0, 0)", "distance_to_the_next_valence_band_eV": 0.0}, "structure": {"cell": {"a": 7.187, "b": 10.27, "c": 13.339}, "sites": [["K", "4a", 0.134, 0.2183, 0.3682], ["K", "4a", 0.2155, 0.072, 0.0778], ["Zr", "4a", 0.2387, 0.5507, 0.2922], ["H", "4a", 0.0394, 0.1545, 0.6193], ["H", "4a", 0.1709, 0.2683, 0.593], ["Si", "4a", -0.0006, 0.177, 0.8282], ["Si", "4a", 0.0875, 0.865, 0.3344], ["Si", "4a", 0.2275, 0.4693, 0.0498], ["O", "4a", 0.0066, 0.9463, 0.2409], ["O", "4a", 0.0131, 0.414, 0.0609], ["O", "4a", 0.0365, 0.3302, 0.8157], ["O", "4a", 0.0638, 0.7107, 0.3166], ["O", "4a", 0.097, 0.616, 0.7702], ["O", "4a", 0.1289, 0.1828, 0.5684], ["O", "4a", 0.1372, 0.656, 0.575], ["O", "4a", 0.1931, 0.0993, 0.8549], ["O", "4a", 0.226, 0.4824, 0.4387], ["O", "4a", 0.2459, 0.4196, 0.6347]], "relaxed_in": "r²SCAN", "starting_structure": "a calculated one from the Materials Project"}, "ground_state": {"method": "r²SCAN", "program": "dft", "energy_above_hull_meV_per_atom": 0, "magnetic_order": "none"}, "run_times": {"this_property": ["r²SCAN single point with band energies, 7 runs (72 atoms, 12 k-points): from 17 s (bands at 1 k-point) to 7.2 min (bands at 320 k-points) on 16 vCPUs (AMD EPYC), summing to 17 min.", "BoltzTraP2, band interpolation and Boltzmann transport (72 atoms, 27 bands, 199 irreducible k-points): 14 s on 4 vCPUs (AMD EPYC).", "Together these used 4.5 vCPU-hours."]}}